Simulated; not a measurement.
{"formula": "Cs2KPu3O12", "space_group": "R-3m", "property": "band gap", "method": {"name": "HSE06, without phonons or spin–orbit coupling", "program": "dft", "known_error": "We have no test on such magnets, and in our tests on four magnetic dioxides of actinides HSE06 missed the measured gap by 0.3 eV on average."}, "notes": ["The least direct gap is taken within one spin.", "HSE06's band edges were sought on its k-mesh, at points where the ground state's bands lie at or near their edges, and where its own levels pointed to a narrower gap. So a place that symmetry doesn't fix is usually taken from those bands, and is only rough.", "Spin–orbit coupling, which is left out, splits a partly filled f shell, and may change this gap markedly.", "Coordinates of k are in the reciprocal axes of the conventional cell.", "The remaining notes are on the crystal's structure and ground state.", "A partly filled 5f shell has several states in r²SCAN, and a calculation can end in one that is up to 0.1 eV per atom above the lowest, with another gap and another ranking of the magnetic orders.", "r²SCAN puts the filled 5f levels of plutonium too high and the empty ones too low, so the real gap may be much wider than r²SCAN's, as it was by 1.5 to 2 eV in our tests of three dioxides.", "r²SCAN can choose the wrong magnetic order, or give one to a crystal that really has none."], "caution": "The crystal's structure or ground state is in some doubt; see the notes after the results.", "structure": {"cell": {"a": 7.978, "c": 18.128}, "sites": [["Cs", "6c", 0, 0, 0.3937], ["K", "3a", 0, 0, 0], ["Pu", "9d", 0.5, 0, 0.5], ["O", "18h", 0.1273, 0.8727, 0.1504], ["O", "18h", 0.1447, 0.8553, 0.7357]], "relaxed_in": "r²SCAN", "starting_structure": "a calculated one from the Alexandria database"}, "values": {"band_gap_eV": 2.46, "gap_type": "indirect", "valence_top_at": "near k = (0.33, 0.33, 0)", "conduction_bottom_at": "Γ", "least_direct_gap_eV": 2.54, "least_direct_gap_at": "zone-boundary point k = (0, 0, 1.5)", "band_gap_with_spin_orbit_eV": null}, "ground_state": {"method": "r²SCAN", "program": "dft", "energy_above_hull_meV_per_atom": 23, "band_gap_eV": 1.17, "band_gap_with_spin_orbit_eV": 0.87, "magnetic_order": "ferrimagnetic", "kind_of_order_is_decided_in_this_method": false}, "notes_on_the_results": {"notes": ["Both edges belong to the majority spin.", "HSE06 with spin–orbit coupling isn't set up here for magnets. The change that the coupling makes in r²SCAN would leave a gap of 2.16 eV, but what it does to this partly filled shell there needn't hold in HSE06.", "The remaining notes are on the crystal's structure and ground state.", "The ground state's moments on plutonium are the spins alone, without the orbital moments that spin–orbit coupling brings. The real moments on plutonium, and their order, may be quite different, or they may vanish.", "The magnetic order is undecided, since the lowest states are too close to rank with confidence."]}, "run_times": {"this_property": ["HSE06 single point with band energies, 2 runs (18 atoms, 3×3×3 k-mesh, bands at 5 k-points, spin-polarised): 4.7 to 4.8 min each on 16 vCPUs (Intel Xeon).", "PBEsol+U single point, 2 runs (18 atoms, 2×2×2 k-mesh, spin-polarised): 9 to 12 s each on 4 vCPUs (AMD EPYC).", "PBEsol+U search for the lowest filling of the orbitals (18 atoms, 2×2×2 k-mesh, spin-polarised, light settings): 11 s on 4 vCPUs (AMD EPYC).", "Together these used 2.6 vCPU-hours."]}}